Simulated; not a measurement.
{"material": "amorphous SiO₂/largely crystalline HfO₂ with an oxide layer of Nb, at 3.6×10¹⁴ cations/cm²", "family": "thinner and thicker dipole layers between amorphous silica and largely crystalline hafnia", "design": {"dopant": "Nb", "codopant": null, "share": 50, "cations": 4}, "added_cations_1e14_per_cm2": {"Nb": 3.63}, "method": "Learned potentials made this structure. NEP89 quenched the two films, and PET-MAD relaxed them, and then, with every mass set to 25 u, melted the middle of the stack at 5000 K, held it at 3200 K for 4.5 ps, cooled it to 1400 K in 9 ps and then to 100 K, and relaxed it. r²SCAN at 500 eV (PAW, Γ point, dipole correction) then relaxed it for up to 12 steps, towards 0.12 eV/Å. Atoms tagged 0 stayed where the potentials put them, and those tagged 2 moved as one body. The undoped stacks' and crystalline oxides' values were calculated beforehand in the DFT code, with the same PAW files. A threshold shift is the vacuum step of a blank, which is the same stack with a layer of HfO₂, less this stack's. The blank's layer has as many cations as this one. What HSE06 adds to the blank is taken from a blank with eight. No cell was tested for whether bonds still join the silica to the hafnia.", "check_against_measurements": "At this dose the method failed its check. With La, Al and Y, mean shifts from the blank were 0.165 V off, where predicting no shift gives 0.166, though the three came out in the measured order. From the stack with no layer, which wasn't the check's zero, they were 0.05 V off. The measured values were interpolated or scaled from other doses, and the other elements and quantities are unchecked at this one. No measured shift was compared for Nb.", "limits": "There is no silicon channel, gate metal or fixed charge, and the layer was put at the interface by hand. The potentials have no explicit long-range electrostatics. PET-MAD's energies favour large dipoles more than r²SCAN's do, so it probably exaggerates differences between layers. The slab's free faces can set its gap. The melt's height is fixed by an assumed volume for each oxide, which the added thickness mostly repeats.", "note": "This is one small glass. Its step scatters from glass to glass by 0.6 to 1.2 V, depending on the layer, so only the mean of many is a prediction. A state's shares are as the DFT code divides it among the atoms, and another division would give other shares.", "zero_of_the_shifts": "The blank only adds HfO₂ to HfO₂, which should shift nothing, yet its vacuum step lies 0.21 ± 0.05 V from that of the stack with no layer, for an unknown cause. So the zero of these shifts is unsure by about that much, and those from the blank were mostly more negative than the measured ones.", "threshold_shift_of_all_cells_V": {"mean": -0.245, "standard_error": 0.067, "cells": 128, "mean_from_the_stack_with_no_layer": -0.032}, "r2SCAN": {"vacuum_step_hafnia_less_silica_eV": -0.224, "slab_gap_eV": 2.882, "highest_filled_state_shares": {"Si": 0.0, "O": 0.96, "Hf": 0.04, "Nb": 0.0}, "lowest_empty_state_shares": {"Si": 0.01, "O": 0.34, "Hf": 0.1, "Nb": 0.54}, "threshold_shift_V": -1.354, "largest_force_left_eV_per_angstrom": 0.075, "dopants": {"Nb": {"effective_coordination_number": 4.41, "oxygen_bond_angstrom": 1.896, "share_of_its_oxygens_on_Si": 0.32, "share_of_its_oxygens_on_Hf": 0.79}}, "Si_O_Si_bridges": 39, "oxygens_on_one_Si": 18, "O_O_bonds": 0}, "structure_from_the_learned_potentials": {"cell_angstrom": [10.5, 10.5, 28.0], "elements": "Si O O O O Si O Si O O O O O O O O Si O O O O Si Si O Si Si Si Si O O O O O O O O O Si O O O Si Si O O O Si O Si Si Si Si O O Si O O O O O O O Si Si O O Si Si O Si O O O O O O O Hf O O O O O O Hf Hf Hf Hf Hf Hf Hf O O Hf Hf Hf Hf Hf Hf Hf Hf Hf Hf O O O O O Hf O O O Hf O O Hf O O O O O O O O O O O O O Hf O O Hf O O O O O Hf O O O O O O Nb O Nb O O O O O O Nb O O Nb", "tags": "00000110011001011111111110001000100000011011111001110100100101001111111022111212111212111222212111111221221221112122111222122212221122221112211211111111111111", "positions_angstrom": [[9.438, 1.567, 7.191], [3.667, 6.087, 7.351], [10.252, 8.343, 5.571], [7.912, 2.169, 7.344], [0.241, 3.894, 8.472], [10.34, 6.652, 11.589], [3.187, 7.704, 13.606], [0.986, 3.529, 7.099], [6.335, 0.138, 7.106], [6.554, 5.398, 11.639], [3.801, 2.105, 10.261], [3.45, 8.221, 8.874], [4.907, 9.695, 5.214], [1.17, 2.084, 10.523], [9.073, 8.654, 8.07], [4.095, 8.926, 17.002], [5.203, 1.996, 18.124], [6.208, 2.859, 11.228], [10.356, 5.178, 10.891], [5.036, 10.368, 13.969], [9.216, 6.875, 12.733], [6.232, 6.666, 10.761], [6.768, 3.196, 15.818], [7.101, 8.516, 14.029], [9.766, 4.776, 9.426], [6.342, 1.71, 7.461], [2.511, 9.424, 8.284], [1.383, 8.343, 5.774], [5.247, 7.144, 14.951], [2.467, 2.821, 7.221], [5.47, 8.047, 7.154], [5.261, 2.635, 6.645], [5.476, 0.262, 11.151], [9.355, 0.16, 6.411], [1.267, 4.969, 6.425], [10.402, 2.577, 6.335], [9.43, 6.233, 8.811], [3.481, 10.419, 5.626], [10.253, 1.352, 8.585], [1.872, 10.328, 9.407], [5.268, 6.526, 9.454], [2.72, 5.62, 6.104], [1.75, 6.98, 13.781], [8.371, 3.969, 9.701], [5.982, 1.805, 8.996], [5.396, 7.602, 12.086], [2.564, 2.326, 11.258], [7.583, 8.795, 5.825], [6.082, 9.27, 6.29], [5.335, 1.679, 10.432], [4.596, 6.9, 13.495], [8.954, 7.657, 9.359], [2.229, 6.995, 5.34], [10.232, 10.356, 10.738], [9.071, 9.065, 6.482], [2.196, 9.582, 5.055], [2.684, 1.126, 12.415], [1.453, 8.596, 7.38], [3.56, 4.339, 5.438], [7.484, 7.557, 10.147], [3.37, 10.364, 7.266], [10.08, 7.847, 10.512], [4.518, 7.212, 8.163], [3.714, 2.834, 6.124], [9.509, 3.344, 19.23], [4.397, 5.324, 13.254], [9.034, 0.479, 11.6], [7.858, 3.068, 10.934], [2.052, 6.128, 18.982], [0.622, 0.768, 9.779], [2.636, 3.786, 11.874], [3.457, 1.497, 5.195], [0.394, 9.857, 20.918], [3.898, 2.083, 21.126], [10.25, 6.291, 17.813], [8.28, 3.598, 12.4], [3.648, 1.32, 18.002], [7.397, 0.611, 22.507], [2.121, 3.445, 19.207], [7.393, 9.857, 20.92], [4.548, 2.703, 13.526], [0.551, 7.526, 14.692], [5.835, 0.63, 18.75], [5.645, 7.018, 22.938], [2.802, 3.925, 13.818], [3.896, 0.61, 22.505], [3.978, 9.847, 18.819], [7.452, 9.675, 18.768], [0.507, 4.737, 18.898], [2.145, 8.448, 21.403], [9.146, 3.202, 21.422], [9.144, 4.576, 22.892], [2.146, 1.761, 22.942], [3.782, 5.035, 18.801], [5.646, 8.448, 21.402], [0.492, 8.018, 18.654], [6.173, 9.529, 12.554], [6.177, 3.957, 13.208], [0.463, 10.464, 15.788], [10.429, 5.762, 15.81], [2.256, 2.654, 17.221], [7.394, 5.868, 22.517], [3.895, 5.868, 22.516], [8.306, 1.553, 10.625], [9.144, 7.017, 22.938], [5.644, 9.822, 22.869], [5.565, 8.676, 19.278], [2.143, 4.576, 22.891], [5.646, 3.2, 21.423], [2.239, 10.358, 14.883], [8.782, 6.942, 15.688], [0.532, 3.934, 16.977], [0.395, 5.867, 22.515], [0.796, 1.236, 17.389], [3.893, 4.608, 20.937], [0.396, 0.611, 22.506], [7.296, 2.522, 14.407], [6.136, 4.528, 15.134], [9.133, 8.548, 19.276], [0.394, 4.609, 20.936], [5.645, 4.576, 22.891], [7.396, 4.61, 20.936], [2.266, 8.824, 19.264], [0.396, 2.086, 21.127], [9.148, 9.82, 22.87], [2.144, 7.017, 22.936], [9.573, 9.701, 14.601], [3.895, 7.331, 21.121], [0.394, 7.331, 21.119], [9.146, 8.447, 21.403], [1.901, 5.572, 14.647], [7.004, 8.6, 17.09], [2.147, 3.2, 21.422], [9.146, 1.76, 22.944], [7.395, 7.331, 21.12], [7.397, 2.086, 21.128], [5.096, 6.293, 17.928], [3.396, 4.269, 17.062], [9.392, 2.264, 17.542], [5.648, 1.76, 22.945], [2.146, 9.823, 22.871], [9.768, 1.744, 15.487], [5.644, 2.265, 16.585], [3.89, 9.856, 20.918], [0.495, 8.968, 17.027], [8.851, 8.044, 14.236], [1.302, 6.787, 12.25], [9.573, 2.842, 13.935], [9.369, 4.569, 14.739], [7.93, 3.414, 16.891], [8.026, 9.823, 12.016], [5.219, 3.296, 19.091], [2.771, 2.364, 15.245], [9.647, 1.279, 12.825], [3.533, 0.941, 14.062], [0.854, 3.216, 13.682], [8.499, 0.606, 17.979], [5.439, 7.686, 16.775]]}, "structure_after_r2SCAN": {"cell_angstrom": [10.5, 10.5, 28.0], "elements": "Si O O O O Si O Si O O O O O O O O Si O O O O Si Si O Si Si Si Si O O O O O O O O O Si O O O Si Si O O O Si O Si Si Si Si O O Si O O O O O O O Si Si O O Si Si O Si O O O O O O O Hf O O O O O O Hf Hf Hf Hf Hf Hf Hf O O Hf Hf Hf Hf Hf Hf Hf Hf Hf Hf O O O O O Hf O O O Hf O O Hf O O O O O O O O O O O O O Hf O O Hf O O O O O Hf O O O O O O Nb O Nb O O O O O O Nb O O Nb", "tags": "00000110011001011111111110001000100000011011111001110100100101001111111022111212111212111222212111111221221221112122111222122212221122221112211211111111111111", "positions_angstrom": [[9.438, 1.567, 7.191], [3.667, 6.087, 7.351], [10.252, 8.343, 5.571], [7.912, 2.169, 7.344], [0.241, 3.894, 8.472], [10.367, 6.813, 11.621], [3.275, 8.006, 13.402], [0.986, 3.529, 7.099], [6.335, 0.138, 7.106], [6.669, 5.607, 11.636], [3.933, 2.103, 10.272], [3.45, 8.221, 8.874], [4.907, 9.695, 5.214], [1.325, 2.188, 10.458], [9.073, 8.654, 8.07], [4.757, 9.631, 16.998], [5.702, 2.649, 18.233], [6.307, 3.022, 11.209], [10.354, 5.313, 10.933], [5.229, 10.725, 14.076], [9.322, 7.23, 12.798], [6.297, 6.863, 10.764], [7.186, 3.817, 15.875], [7.245, 8.91, 14.438], [9.823, 4.817, 9.462], [6.342, 1.71, 7.461], [2.511, 9.424, 8.284], [1.383, 8.343, 5.774], [5.268, 7.601, 14.897], [2.467, 2.821, 7.221], [5.47, 8.047, 7.154], [5.261, 2.635, 6.645], [5.724, 0.416, 11.314], [9.355, 0.16, 6.411], [1.267, 4.969, 6.425], [10.402, 2.577, 6.335], [9.43, 6.233, 8.811], [3.481, 10.419, 5.626], [10.253, 1.352, 8.585], [1.874, 10.353, 9.387], [5.314, 6.623, 9.479], [2.72, 5.62, 6.104], [1.876, 7.257, 13.702], [8.458, 3.968, 9.704], [6.068, 1.774, 9.017], [5.591, 7.861, 12.107], [2.704, 2.503, 11.222], [7.583, 8.795, 5.825], [6.082, 9.27, 6.29], [5.481, 1.768, 10.487], [4.687, 7.207, 13.477], [9.002, 7.682, 9.349], [2.229, 6.995, 5.34], [10.378, 10.519, 10.892], [9.071, 9.065, 6.482], [2.196, 9.582, 5.055], [2.84, 1.467, 12.518], [1.453, 8.596, 7.38], [3.56, 4.339, 5.438], [7.545, 7.712, 10.128], [3.37, 10.364, 7.266], [10.146, 7.934, 10.458], [4.518, 7.212, 8.163], [3.714, 2.834, 6.124], [10.02, 3.999, 19.295], [4.547, 5.628, 13.251], [9.222, 0.644, 11.808], [7.95, 3.152, 10.984], [2.568, 6.789, 18.997], [0.689, 0.86, 9.794], [2.873, 4.008, 11.708], [3.457, 1.497, 5.195], [0.972, 10.594, 20.982], [4.477, 2.82, 21.19], [10.744, 6.87, 17.863], [8.407, 3.81, 12.385], [4.15, 1.966, 18.124], [7.975, 1.348, 22.57], [2.659, 4.117, 19.259], [7.971, 10.594, 20.983], [4.769, 3.036, 13.548], [0.746, 7.877, 14.655], [6.393, 1.299, 18.808], [6.223, 7.755, 23.001], [2.947, 4.249, 13.679], [4.475, 1.346, 22.569], [4.562, 10.471, 18.878], [8.01, 10.266, 18.816], [1.032, 5.355, 18.96], [2.724, 9.185, 21.466], [9.724, 3.938, 21.486], [9.722, 5.312, 22.955], [2.725, 2.498, 23.006], [4.318, 5.704, 18.788], [6.224, 9.185, 21.466], [1.082, 8.568, 18.741], [6.357, 9.738, 12.78], [6.377, 4.274, 13.238], [0.712, 10.991, 15.957], [10.706, 6.192, 15.876], [2.736, 3.234, 17.284], [7.973, 6.604, 22.58], [4.473, 6.605, 22.58], [8.384, 1.613, 10.812], [9.723, 7.754, 23.001], [6.222, 10.559, 22.933], [6.142, 9.366, 19.386], [2.722, 5.312, 22.955], [6.225, 3.937, 21.487], [2.439, 10.841, 14.987], [9.016, 7.301, 15.743], [0.968, 4.486, 17.036], [0.973, 6.604, 22.579], [1.226, 1.852, 17.444], [4.472, 5.345, 21.001], [0.974, 1.348, 22.569], [7.615, 2.97, 14.528], [6.536, 5.076, 15.064], [9.723, 9.21, 19.332], [0.973, 5.346, 21.0], [6.223, 5.313, 22.954], [7.974, 5.346, 21.0], [2.837, 9.482, 19.307], [0.974, 2.823, 21.19], [9.726, 10.557, 22.934], [2.722, 7.754, 22.999], [9.82, 10.056, 14.841], [4.474, 8.068, 21.184], [0.973, 8.068, 21.182], [9.724, 9.184, 21.466], [2.096, 5.886, 14.6], [7.543, 9.171, 17.166], [2.726, 3.937, 21.486], [9.725, 2.497, 23.008], [7.973, 8.068, 21.183], [7.976, 2.822, 21.192], [5.542, 7.025, 17.805], [3.86, 4.863, 17.107], [9.851, 2.917, 17.612], [6.227, 2.497, 23.008], [2.725, 10.559, 22.934], [10.097, 2.285, 15.55], [6.068, 2.944, 16.684], [4.469, 10.593, 20.981], [1.039, 9.467, 17.083], [9.063, 8.459, 14.336], [1.359, 6.92, 12.221], [9.782, 3.223, 13.937], [9.753, 4.976, 14.688], [8.388, 4.08, 16.905], [8.277, 9.958, 12.356], [5.744, 3.991, 19.143], [3.033, 2.869, 15.272], [9.832, 1.536, 12.964], [3.752, 1.34, 14.141], [1.054, 3.54, 13.502], [9.039, 1.189, 17.944], [5.987, 8.338, 16.585]]}, "run_times": ["melt and quench of 2 cells with the learned potential PET-MAD, 64 runs (158 atoms): 1,985 to 5,702 s each on 4 vCPUs (AMD EPYC, Intel Xeon).", "r²SCAN relaxation, 128 runs (158 atoms): 85 to 743 s each on 16 vCPUs (AMD EPYC, Intel Xeon).", "HSE06 single point, 4 runs (158 atoms): 402 to 542 s each on 16 vCPUs (AMD EPYC)."]}